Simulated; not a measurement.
{"formula": "NiSi", "space_group": "Pm-3m", "property": "orbital make-up of the electronic states", "method": {"name": "r²SCAN, with Löwdin's projections of the states", "program": "our DFT code", "known_error": "In our tests on 61 crystals, our DFT code and VASP agreed within 0.05 eV on a centre and 1 point on a share nine times in ten, but another choice of orbitals often changes a share by 10 to 60% of itself, and typically moves a centre by 0.1 eV, or by 0.3 for an early metal's d and 0.7 for a metal's p."}, "notes": ["Our DFT code projects the states on free atoms' orbitals, made orthogonal by Löwdin's method, and our own script averages over energy, so counts and shares are approximate.", "A shell's centre is the mean energy of the middle 80% of its filled states, over all its element's atoms, and its marks are the means around their 10% and 90% points. Its count includes its share of the bonds, so a formally empty shell has one too.", "Energies are from the Fermi level, and states are counted down to −12 eV, or −17 for Si 3p. A shell may have gaps between its marks, so its centre is a mean and needn't be a level. Weight in a distant band can pull a mark far out, and the centre too.", "Densities of states are of both spins, and are converged to about 5%, except beside narrow peaks and in dips. Those at the Fermi level are averaged over about 0.1 eV, so beside a steep edge they take in its tail.", "The rest of the states lies in shells that aren't named, such as most elements' outer s, or in no orbital, as between the atoms. Most metals' empty p shells aren't projected on, so their neighbours' counts and shares take in part of that weight."], "values": {"filled_shells": {"Ni 3d": {"electrons_per_atom": 8.9, "centre_eV": -3.42, "lower_mark_eV": -5.7, "upper_mark_eV": -1.7}, "Si 3p": {"electrons_per_atom": 2.9, "centre_eV": -6.22, "lower_mark_eV": -10.9, "upper_mark_eV": -1.8}}, "states_at_the_fermi_level_per_eV_per_atom": 0.21, "mean_states_per_eV_per_atom_in_ranges_from_the_fermi_level": {"−1.5 to 0 eV": 0.33, "−0.3 to 0 eV": 0.21, "0 to 0.3 eV": 0.26, "0 to 1.5 eV": 0.46}, "shares_at_the_fermi_level_percent": {"Ni 3d": 33, "Si 3p": 29, "the rest": 38}, "states_at_the_fermi_level_per_eV_per_atom_of_its_element": {"Ni 3d": 0.14, "Si 3p": 0.12}}, "structure": {"cell": {"a": 2.8}, "sites": [["Ni", "1a", 0, 0, 0], ["Si", "1b", 0.5, 0.5, 0.5]], "relaxed_in": "r²SCAN", "starting_structure": "a calculated one from the Materials Cloud three-dimensional crystals database, as copied in the data set Massive Atomic Diversity"}, "ground_state": {"method": "r²SCAN", "program": "our DFT code", "energy_above_hull_meV_per_atom": 239, "magnetic_order": "none"}, "notes_on_the_results": {"notes": ["Within 1.5 eV of the Fermi level the density of states, per eV and atom and averaged over about 0.1 eV, is highest (0.76) at the lower end of that range. Within 1.5 eV of the Fermi level it is lowest (0.21) at −0.05 eV.", "The remaining notes are on the crystal's structure and ground state.", "The crystal lies 239 meV per atom above another structure of this formula, a measured one (COD 2300558) in space group Pnma."]}, "run_times": {"this_property": ["Our DFT code, r²SCAN single point with density of states (2 atoms, 13×13×13 k-mesh, 23×23×23 k-mesh for the density of states): 5 s on 4 vCPUs (AMD EPYC)."]}}